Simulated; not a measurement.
{"formula": "CaFeGaO4", "space_group": "Cmcm", "property": "orbital make-up of the electronic states", "method": {"name": "r²SCAN+U (U = 2.5 eV on Fe), with Löwdin's projections of the states", "program": "our DFT code", "known_error": "In our tests on eleven compounds of Cr to Ni, VASP's U, which acts on other orbitals than our DFT code's, gave the d states 1 to 9 points more of the valence edge, in one made the lowest empty state another band's, and moved the d states' centre up by up to 0.4 eV and the anion's p down by up to 0.6 in the five where those were compared, while another choice of orbitals often changes a share by 10 to 60% of itself."}, "notes": ["Our DFT code projects the states on free atoms' orbitals, made orthogonal by Löwdin's method, and our own script averages over energy, so counts and shares are approximate.", "A shell's centre is the mean energy of the middle 80% of its filled states, over all its element's atoms, and its marks are the means around their 10% and 90% points. Its count includes its share of the bonds, so a formally empty shell has one too.", "What a shell has below the lowest energy that is counted, as in the 2s bands of N, O and F, is left out, so its count can be short.", "Energies are from the valence-band top, and states are counted down to −12 eV, or −17 for Ga 4s. A shell may have gaps between its marks, so its centre is a mean and needn't be a level. Weight in a distant band can pull a mark far out, and the centre too.", "The U lowers the filled states of the shell that it acts on and raises the empty ones, so these figures depend on its size.", "The shares of the highest filled and the lowest empty state are means over any states that are degenerate with them. Those within 0.3 eV can differ, since a flatter band nearby can outweigh that state.", "The rest of the states lies in shells that aren't named, such as most elements' outer s, or in no orbital, as between the atoms. Most metals' empty p shells aren't projected on, so their neighbours' counts and shares take in part of that weight.", "The empty d shell of Ca is projected on for the shares, and not for the counts.", "The d shell of Ca is wide enough to take in part of the neighbours' states, so its weight in the filled states can be too high.", "The remaining notes are on the crystal's structure and ground state.", "In our tests on oxides, the gap in r²SCAN with a U missed measured ones by 0.5 eV on average, and was about as often too wide as too narrow.", "r²SCAN+U can choose the wrong magnetic order, or give one to a crystal that really has none."], "values": {"filled_shells": {"Fe 3d": {"electrons_per_atom": 5.7, "centre_eV": -5.03, "lower_mark_eV": -6.4, "upper_mark_eV": -1.2}, "Ga 4s": {"electrons_per_atom": 0.5, "centre_eV": -5.21, "lower_mark_eV": -6.5, "upper_mark_eV": -3.9}, "Ga 4p": {"electrons_per_atom": 0.8, "centre_eV": -3.18, "lower_mark_eV": -4.8, "upper_mark_eV": -1.8}, "O 2p": {"electrons_per_atom": 5.1, "centre_eV": -2.02, "lower_mark_eV": -4.5, "upper_mark_eV": -0.5}}, "shares_within_0.3_eV_of_the_valence_band_top_percent": {"O 2p": 88, "Fe 3d": 9, "Ca 3d": 1, "the rest": 2}, "shares_within_0.3_eV_of_the_conduction_band_bottom_percent": {"Fe 3d": 84, "O 2p": 9, "Ga 4s": 2, "Ca 3d": 1, "Ga 4p": 1, "the rest": 3}, "shares_of_the_highest_filled_state_percent": {"O 2p": 89, "Fe 3d": 7, "Ga 4p": 1, "the rest": 2}, "shares_of_the_lowest_empty_state_percent": {"Fe 3d": 74, "O 2p": 6, "Ga 4s": 5, "Ga 4p": 1, "Ca 3d": 1, "the rest": 13}}, "structure": {"cell": {"a": 6.106, "b": 9.284, "c": 6.403}, "sites": [["Ca", "4a", 0, 0, 0], ["Fe", "4c", 0, 0.353, 0.25], ["Ga", "4c", 0, 0.646, 0.25], ["O", "8f", 0, 0.2523, 0.5046], ["O", "8g", 0.2206, 0.5023, 0.25]], "relaxed_in": "r²SCAN+U (U = 2.5 eV on Fe)", "starting_structure": "a calculated one from the Alexandria database"}, "ground_state": {"method": "r²SCAN+U", "program": "our DFT code", "energy_above_hull_meV_per_atom": 73, "magnetic_order": "antiferromagnetic"}, "run_times": {"this_property": ["Our DFT code, r²SCAN+U single point with density of states, 2 runs (28 atoms, 75 k-points, 605-point k-mesh for the density of states, spin-polarised): 72 to 94 s each on 16 vCPUs (AMD EPYC).", "Of these, the runs added for the analysis of the shells (methods run: r²SCAN+U) used 19 vCPU-minutes.", "Of these, the runs added for the analysis of the band edges (methods run: r²SCAN+U) used 25 vCPU-minutes.", "A calculation may also rest on runs that weren't added for it."]}}